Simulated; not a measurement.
{"title": "A matched pair for the selective deposition of HfO₂: HfCpCl₃, with no inhibitor, on Cu(111) and on TiO₂", "precursor": "HfCpCl₃ [trichloro(cyclopentadienyl)hafnium]", "series": ["Selective deposition: each precursor, with no inhibitor, on two surfaces. The first is bare Cu(111), and the second is amorphous TiO₂ with 4.1 OH per nm²", "Selective deposition: HfCpCl₃ [trichloro(cyclopentadienyl)hafnium], with no inhibitor, on two surfaces. The first is bare Cu(111), and the second is each member in turn"], "method": "Plane-wave PAW DFT, on periodic slabs. Learned potentials quenched any glass and proposed the poses and paths, and r²SCAN+rVV10 refined the lowest, so it gives the structures, bond lengths and charges. The other functionals' energies are single points on those structures, with hybrids only where the slab has a gap. A lower pose or path may exist, and only a few sorts of first reaction were searched.", "known_errors": "Such calculations failed our test of whether they predict a measured selectivity. A kinetic rule, which we fixed beforehand, turned their energies into a call of growth on one surface, on the other, or with no selectivity. It was right for 22 of 50 published cases (44%), where always saying “no selectivity” is right for 25. Of the 25 selective cases it got 6 and had 3 backwards, and it called 9 of the other 25 selective. Where all the functionals agreed it was right for 19 of 38. On 24 further cases it got 11, as does that same guess. This tests the slabs, the energies and that rule together, and says nothing of any one energy's accuracy. The simpler comparisons of rates that are given here weren't tested themselves, and neither they nor the methods' agreement should be read as a forecast of whether or where a film grows. Each surface is one small, ideal patch, which is taken to stay as it is. A rate is that of the most reactive site that was found, however scarce, so a face with few such sites can seem as reactive as one with many. Steps, grain boundaries, dirt, later reactions, the precursor's decomposition in the gas and the growth of nuclei are left out, so a ratio of first steps' rates isn't a film's selectivity. This method's transition states missed our check against measurements: r²SCAN+rVV10 put 18 of 19, mostly of small molecules on silicon and metals, lower against the gas than experiments do, and was off by 0.38 eV on average (76% of their mean size, or 3.7 decades in a rate at 250 °C), and rev-vdW-DF2 by 0.30 eV (59%). A second check judged r²SCAN+rVV10's mean errors by pass marks that we fixed beforehand. Its measurements are mostly of small molecules, and its desorptions mostly of weakly bound ones, near 200 K. The 55 free-energy barriers to desorption from metals were 22% off, mostly too high, which passes, but is no better than guessing one value for all (rev-vdW-DF2 was 30% off, mostly too low, and misses). Without Au and Ag r²SCAN+rVV10's error is 32%, which would miss. The 31 on bare oxides and graphite were 18% off, which passes (rev-vdW-DF2 was 29% off, and misses). The 20 prefactors of desorption were 1.5 decades off, mostly too high, which only just passes, but is no better than guessing one value for all. The 16 free-energy barriers to a first reaction on metals were 26% off, mostly too low, which misses (rev-vdW-DF2 was 26% off, mostly too low, and misses). The 14 free-energy barriers to a layer's decomposition on metals were 51% off, mostly too high, which misses, and is no better than guessing one value for all (rev-vdW-DF2 was 50% off, and misses). The worst was four times too high, in a perfect layer that left its fragments no free site, and 3 more layers gave no value. The 10 chances that a precursor reacts at a collision were 4.2 decades off, too high in 8, which misses, and is no better than guessing one value for all (rev-vdW-DF2 was 4.0 decades off, too high in 8, and misses). About half of those references are our estimates from the dose that saturates a face, whereas the calculation is for its best site. The 12 chances that H₂ or CH₄ reacts at a collision with a metal were 1.6 decades off, too high in 12, which passes (rev-vdW-DF2 was 1.0 decades off, too high in 10, and passes). The 43 full layers' densities were 27% off, which misses. On metals the outcome was right for 42 of 43 molecules that react on heating, and 18 of 27 that leave whole, which misses. Another 5 of its slowest cases hadn't ended. No rate was checked for a precursor of Mo, Ru or Hf, on a native oxide, or for any precursor on a layer.", "definitions": "Energies are electronic ones, in eV, with no zero-point term. A binding energy, a top and a reaction energy count from the surface and the molecule apart, and are negative where they lie lower. A reaction's top is its highest saddle, or what stands in for one, and its products may lie higher still. Its barrier is that top above the whole molecule's bound state, as it's given. No barrier was searched between that state and the gas or a path's start, so the desorption barrier is taken as the binding's size. A reaction's values are those of the site where its path was followed, and its product may lie lower at another. A table of the fastest reaction's rates takes each method's own fastest at each temperature. A star marks what is bound to the surface, and ·H a molecule or ligand that has taken up a hydrogen.", "rates": {"about": "Rates are by transition-state theory, from each named method's energies on r²SCAN+rVV10's structures, with a value for each temperature. The spread is the range of the methods' logarithms. rev-vdW-DF2 and optB88-vdW are close kin, so their agreement shows little. Gases are ideal, with their translation, rigid rotation, symmetry number and spin. Calculated vibrations are r²SCAN+rVV10's harmonic ones, of the whole molecule and of the surface's light atoms that it engages. A small imaginary one counts as real, and any under 50 cm⁻¹ is raised to that. Estimated vibrations come from a rule of ours, which turns a gas's rigid motions into soft vibrations and is fitted to calculated ones, so their prefactors are only typical ones. On 919 calculated states, most of them outside that fit, it misses the free energy's thermal part by 12% on average (about 13-fold in a rate at 280 °C), and by far more with bulky ligands, so it's shifted to match a like calculated state where there is one. Every site is taken to cover 0.2 nm², to match the calculated one, to ignore its neighbours and to trap each molecule that strikes it while it's empty. Desorption follows from that by detailed balance. “At once” marks a constant over kT/h, about 10¹³ s⁻¹, where this theory fails and no spread is given. A reaction's rate is how fast an unreacted site is converted for good, if that were its only reaction. A product can fall back until its by-product leaves, or until a further step uses it up, which is assumed to take a second. Only the time that a site spends unreacted is counted, so a rate can exceed that step's. The rate includes the wait for a molecule, so it can't exceed the collisions, and methods that all reach that limit may still differ on the barrier. Tunnelling, other conformers and a weakly bound molecule's free gliding are left out, so the spread isn't the whole error. These are single steps on an ideal face, and not rates of growth.", "celsius": [150, 250, 350], "pressures_Pa": {"precursor": 10}}, "surfaces": {"Cu(111)": {"is": "bare Cu(111)", "work_function_eV": {"r²SCAN+rVV10": 4.93}}, "TiO₂": {"is": "amorphous TiO₂ with 4.1 OH per nm²", "note": "This is one patch of 1.5 nm² of one glass, whose sites differ from each other and from other patches'. It has a hollow about 5 Å deep. In r²SCAN+rVV10 its three water molecules gain 1.35, 1.05 and 0.44 eV in turn, so the last is too weakly bound to stay even in moist air, and the second would probably desorb in a hot, dry reactor.", "slab's_band_edges_from_the_vacuum_eV": {"r²SCAN+rVV10": {"highest_filled": -7.81, "lowest_empty": -4.6}, "HSE06-D3(BJ)": {"highest_filled": -8.55, "lowest_empty": -4.15}}}}, "precursor_on_the_clean_surfaces": {"Cu(111)": {"cell": "0.88 nm², 64 atoms before the gas, 4×4 k-points and 510 eV", "whole_molecule": {"held_by": "2 bonds between its Hf and the face's Cu and 4 bonds between its Cl and the face's Cu", "shortest_distances_Å": {"its Hf to the face's Cu": 2.65, "its Cl to the face's Cu": 2.46}, "its_most_stretched_bond": "Hf–Cl, by 10%", "bader_charge_of_the_bound_molecule_e": -0.16, "binding_energy_eV": {"r²SCAN+rVV10": -1.17, "rev-vdW-DF2": -0.66, "optB88-vdW": -0.73, "spread": "0.51 eV (44%)"}, "vibrations": "calculated", "desorption": {"log10_prefactor_per_second_at_250_C": 17.7, "log10_rate_constant_per_second": {"r²SCAN+rVV10": [5.0, 7.5, 9.1], "rev-vdW-DF2": [11.0, 12.3, "at once"], "optB88-vdW": [10.2, 11.7, 12.6], "spread": [6.0, 4.8, null]}}}, "fastest_reaction_by_r²SCAN+rVV10_at_250_C": {"equation": "HfCpCl₃ → Hf(C₅H₅)Cl₂* + Cl*", "doubts": ["Some of these results are doubtful; see the notes after them."], "sort": "scission of its Hf–Cl bond", "lengths_at_its_top_Å": {"Hf–Cl, parting": 2.96}, "bader_charge_of_the_gas's_atoms_at_its_end_e": -0.2, "barrier_eV": {"r²SCAN+rVV10": 0.08, "rev-vdW-DF2": 0.09, "optB88-vdW": 0.09, "spread": "0.01 eV"}, "top_eV": {"r²SCAN+rVV10": -1.09, "rev-vdW-DF2": -0.57, "optB88-vdW": -0.64, "spread": "0.52 eV (48%)"}, "reaction_energy_eV": {"r²SCAN+rVV10": -1.33, "rev-vdW-DF2": -0.76, "optB88-vdW": -0.83, "spread": "0.57 eV (43%)"}, "vibrations": "calculated", "log10_prefactor_per_second_at_250_C": 12.6, "notes_on_the_results": {"doubts": ["By r²SCAN+rVV10 at 250 °C its product mostly falls back, so its rate rests on the assumed further step, and would be higher if that is quicker, as when its parts move apart on the metal or one of them desorbs."]}}, "log10_rate_of_the_fastest_reaction_per_site_per_second": {"r²SCAN+rVV10": [1.2, -1.6, -3.5], "rev-vdW-DF2": [-5.5, -7.1, -8.1], "optB88-vdW": [-4.8, -6.5, -7.6], "spread": [6.7, 5.5, 4.6]}, "other_reactions": [{"equation": "HfCpCl₃ → HfCl₃* + C₅H₅*", "r²SCAN+rVV10": {"top_eV": -0.15, "reaction_energy_eV": -1.06}, "notes_on_the_results": {"doubts": ["At 250 °C its product mostly falls back."]}}]}, "TiO₂": {"cell": "1.46 nm², 117 atoms before the gas, 1×1 k-points and 540 eV", "whole_molecule": {"held_by": "2 bonds between its Hf and the face's O and 1 bond between its Cl and the face's Ti", "shortest_distances_Å": {"its Hf to the face's O": 2.2, "its Cl to the face's Ti": 2.54}, "its_most_stretched_bond": "Hf–Cl, by 15%", "bader_charge_of_the_bound_molecule_e": -0.02, "binding_energy_eV": {"r²SCAN+rVV10": -1.82, "rev-vdW-DF2": -1.45, "optB88-vdW": -1.7, "HSE06-D3(BJ)": -2.02, "ωB97M-V": -1.93, "spread": "0.57 eV (31%)"}, "vibrations": "calculated", "desorption": {"log10_prefactor_per_second_at_250_C": 19.2, "log10_rate_constant_per_second": {"r²SCAN+rVV10": [-1.0, 2.9, 5.5], "rev-vdW-DF2": [3.4, 6.4, 8.5], "optB88-vdW": [0.4, 4.0, 6.4], "HSE06-D3(BJ)": [-3.3, 1.0, 3.9], "ωB97M-V": [-2.3, 1.8, 4.6], "spread": [6.7, 5.4, 4.6]}}}, "fastest_reaction_by_r²SCAN+rVV10_at_250_C": {"equation": "O–H* + HfCpCl₃ → O–Hf(C₅H₅)Cl₂* + HCl", "sort": "exchange of its Cl with the face's O–H", "lengths_at_its_top_Å": {"O–H, parting": 1.43, "H–Cl, forming": 1.42, "Hf–O, forming": 2.19}, "barrier_eV": {"r²SCAN+rVV10": 0.65, "rev-vdW-DF2": 0.57, "optB88-vdW": 0.57, "HSE06-D3(BJ)": 0.68, "ωB97M-V": 0.79, "spread": "0.22 eV (34%)"}, "top_eV": {"r²SCAN+rVV10": -1.17, "rev-vdW-DF2": -0.88, "optB88-vdW": -1.13, "HSE06-D3(BJ)": -1.34, "ωB97M-V": -1.15, "spread": "0.46 eV (39%)"}, "reaction_energy_with_the_by_product_in_the_gas_eV": {"r²SCAN+rVV10": -0.77, "rev-vdW-DF2": -0.62, "optB88-vdW": -0.78, "HSE06-D3(BJ)": -1.0, "ωB97M-V": -0.85, "spread": "0.38 eV (49%)"}, "desorption_barrier_of_the_by_product_eV": {"r²SCAN+rVV10": 0.54, "rev-vdW-DF2": 0.43, "optB88-vdW": 0.54, "HSE06-D3(BJ)": 0.5, "ωB97M-V": 0.56, "spread": "0.13 eV (24%)"}, "vibrations": "calculated and estimated", "log10_prefactor_per_second_at_250_C": 13.0}, "log10_rate_of_the_fastest_reaction_per_site_per_second": {"r²SCAN+rVV10": [4.1, 4.1, 4.1], "rev-vdW-DF2": [4.1, 4.1, 4.0], "optB88-vdW": [4.1, 4.1, 4.1], "HSE06-D3(BJ)": [4.1, 4.1, 4.1], "ωB97M-V": [4.1, 4.1, 4.1], "spread": [0.0, 0.0, 0.1]}, "other_reactions": [{"equation": "HfCpCl₃ → Hf(C₅H₅)Cl₂* + Cl*", "doubts": ["Some of these results are doubtful; see the notes after them."], "r²SCAN+rVV10": {"top_eV": -1.43, "reaction_energy_eV": -1.46}, "notes_on_the_results": {"doubts": ["At 250 °C its product mostly falls back.", "Its product is only a shoulder just past the saddle, and no settled form of it was found.", "Its saddle is very loose, or another motion's."]}}, {"equation": "O–H* + HfCpCl₃ → O–HfCl₃* + CpH", "r²SCAN+rVV10": {"top_eV": -0.65, "reaction_energy_with_the_by_product_in_the_gas_eV": -0.47, "the_same_with_the_product_settled_to_a_lower_form_which_the_rates_do_not_use_eV": -0.99}}]}}, "comparison": {"about": "These are calculated steps on ideal slabs, and no forecast of whether or where a film grows, even where the methods agree. A rule that we built on such steps called 22 of 50 published cases of selective deposition rightly (44%), where always saying “no selectivity” gets 25. What follows comes from the same states as the rates above. The precursor's uptake is how often an empty site gains it for at least a second. Where the bound molecule stays that long, every collision is assumed to count, less any that a calculated saddle before that state turns back. Otherwise it's the collisions times the chance of its likeliest reaction that leaves its central atom there. It has a range where a product can fall back or carry that atom off, or where the whole molecule, if it ignored its neighbours, would fill most sites but leaves within a second, as the further step that uses that state up takes a second or no time. Where r²SCAN+rVV10 has a by-product leave within that second, its calculated exit is the further step, and gives no range.", "log10_of_the_precursor's_uptake_on_Cu(111)_over_that_on_TiO₂": {"r²SCAN+rVV10": ["-2.9 to 0.0", "-5.7 to 0.0", "-7.6 to 0.0"], "rev-vdW-DF2": ["-9.6 to -0.1", "-11.2 to -0.6", "-12.1 to -1.2"], "optB88-vdW": ["-8.9 to 0.0", "-10.6 to -0.3", "-11.7 to -0.8"], "spread": [6.7, 5.5, 4.5]}, "at_250_C": "By r²SCAN+rVV10, on Cu(111) the precursor is taken up by reacting (HfCpCl₃ → Hf(C₅H₅)Cl₂* + Cl*), at about 10^-2 s⁻¹, or at about 10^4 s⁻¹ if that product, which can fall back, is used up at once. On TiO₂ the precursor is taken up by reacting (O–H* + HfCpCl₃ → O–Hf(C₅H₅)Cl₂* + HCl), at about 10^4 s⁻¹. Its calculated uptake is left undecided between the two by all 3 methods."}, "run_times": {"about": "Measured hours of all the calculations that this pair draws on, most of which other records share. A card is a GPU.", "programs": ["dft", "dft", "PET-MAD-S 1.6.0", "simple-dftd3 1.7"], "r²SCAN+rVV10": {"core_hours": 426.02}, "rev-vdW-DF2": {"core_hours": 20.74}, "optB88-vdW": {"core_hours": 23.81}, "HSE06-D3(BJ)": {"core_hours": 50.3, "card_hours": 0.01}, "ωB97M-V": {"core_hours": 137.97, "card_hours": 0.02}, "searches, and other runs": {"core_hours": 195.36, "card_hours": 0.1}}}